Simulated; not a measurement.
{"material": "amorphous SiO₂/largely crystalline HfO₂ with an oxide layer of 50% Pr and 50% W", "family": "dipole layers between amorphous silica and largely crystalline hafnia", "design": {"dopant": "Pr", "codopant": "W", "share": 50}, "added_cations_1e14_per_cm2": {"Pr": 3.63, "W": 3.63}, "method": "Learned potentials made this structure. NEP89 quenched the two films, and PET-MAD relaxed them, and then, with every mass set to 25 u, melted the middle of the stack at 5000 K, held it at 3200 K for 4.5 ps, cooled it to 1400 K in 9 ps and then to 100 K, and relaxed it. r²SCAN in our DFT code at 500 eV (PAW, Γ point, dipole correction) then relaxed it for up to 12 steps, towards 0.12 eV/Å. Atoms tagged 0 stayed where the potentials put them, and those tagged 2 moved as one body. The undoped stacks' and crystalline oxides' values were calculated beforehand in our DFT code, with the same PAW files. A threshold shift is the vacuum step of a blank, which is the same stack with a layer of HfO₂, less this stack's. The learned potential is poor for open 4f shells, so it melted La in place of Pr, and only the DFT relaxation tells the two apart. There Pr is trivalent, with its 4f electrons held in the core, so their levels are left out of the gap.", "check_against_measurements": "This method missed its check: for six elements, differences between mean shifts were 0.32 V off, where 0.25 was allowed and predicting no change gives 0.44. That supports a large change's direction, and not its size. The other quantities are unchecked. No measured shift was compared for Pr. No measured shift was compared for W.", "limits": "There is no silicon channel, gate metal or fixed charge, and the layer was put at the interface by hand. The potentials have no explicit long-range electrostatics. PET-MAD's energies favour large dipoles more than r²SCAN's do, so it probably exaggerates differences between layers. The slab's free faces can set its gap. The melt's height is fixed by an assumed volume for each oxide, which the added thickness mostly repeats.", "note": "This is one small glass. Its step scatters from glass to glass by 0.6 to 1.2 V, depending on the layer, so only the mean of many is a prediction. A state's shares are as our DFT code divides it among the atoms, and another division would give other shares.", "caution": "Some of these results are doubtful; see the notes after them.", "zero_of_the_shifts": "The blank only adds HfO₂ to HfO₂, which should shift nothing, yet its vacuum step lies 0.26 ± 0.05 V from that of the stack with no layer, for an unknown cause. So the zero of these shifts is unsure by about that much, and those from the blank were mostly more negative than the measured ones.", "threshold_shift_of_all_cells_V": {"mean": -0.408, "standard_error": 0.081, "cells": 127, "mean_from_the_stack_with_no_layer": -0.145}, "r2SCAN": {"vacuum_step_hafnia_less_silica_eV": -2.481, "slab_gap_eV": 2.773, "highest_filled_state_shares": {"O": 0.96, "Si": 0.03, "Hf": 0.0, "Pr": 0.01, "W": 0.0}, "lowest_empty_state_shares": {"O": 0.38, "Si": 0.01, "Hf": 0.02, "Pr": 0.02, "W": 0.56}, "threshold_shift_V": 0.69, "largest_force_left_eV_per_angstrom": 0.108, "dopants": {"Pr": {"effective_coordination_number": 5.54, "oxygen_bond_angstrom": 2.402, "share_of_its_oxygens_on_Si": 0.22, "share_of_its_oxygens_on_Hf": 0.7}, "W": {"effective_coordination_number": 4.33, "oxygen_bond_angstrom": 1.828, "share_of_its_oxygens_on_Si": 0.11, "share_of_its_oxygens_on_Hf": 0.5}}, "Si_O_Si_bridges": 45, "oxygens_on_one_Si": 6, "O_O_bonds": 0}, "structure_from_the_learned_potentials": {"cell_angstrom": [10.5, 10.5, 30.0], "elements": "O O Si O Si O Si O O O O Si O Si O O Si O O O O O O Si O O O O Si O O O Si Si Si O O Si O O Si O Si O O Si Si O O Si O Si Si O Si Si O O O O O O O O O O O Si O O Si Si Hf O O Hf O Hf Hf O O O O O O Hf O Hf O O O O O Hf Hf O Hf Hf O O Hf Hf O O Hf Hf Hf O O Hf O Hf O O O O O O Hf Hf O O O Hf O Hf O O O O O O O O O O O O Hf O O O Hf Hf O Pr O W W O O Pr O O O W O O O Pr O O O Pr O O O O W O", "tags": "11100011000100101010111111001111011110100100110001010000101110011011010122222211221222221121222212211121121121211122221212121121112111112112112111111111111111111111111111", "positions_angstrom": [[6.94, 2.62, 10.329], [3.104, 5.669, 9.927], [10.433, 6.47, 12.601], [10.055, 2.446, 8.931], [4.059, 4.326, 5.981], [10.076, 6.903, 7.773], [2.28, 6.754, 10.763], [8.155, 1.54, 12.393], [9.13, 8.247, 5.894], [6.52, 6.773, 7.736], [8.006, 0.011, 5.826], [4.346, 8.821, 10.535], [5.602, 4.932, 5.915], [1.937, 6.441, 5.673], [1.271, 7.469, 9.712], [5.473, 0.71, 6.564], [7.801, 5.271, 11.896], [7.048, 4.171, 7.968], [7.355, 6.811, 12.182], [9.766, 10.467, 7.679], [8.91, 0.373, 10.111], [5.502, 8.002, 9.786], [3.483, 9.63, 9.413], [2.993, 0.671, 9.34], [4.908, 3.958, 9.542], [9.783, 7.719, 11.792], [3.003, 5.303, 5.135], [2.064, 6.485, 7.298], [8.829, 0.176, 11.697], [9.406, 5.22, 12.274], [2.106, 3.398, 9.324], [4.815, 6.843, 16.084], [3.913, 1.186, 6.408], [8.22, 7.958, 11.41], [6.527, 3.963, 9.493], [4.946, 9.89, 11.597], [1.407, 6.169, 11.993], [9.46, 9.825, 6.189], [7.319, 5.108, 10.344], [7.665, 1.368, 8.021], [1.809, 9.397, 5.931], [8.063, 7.859, 9.788], [6.841, 5.403, 6.913], [6.835, 9.361, 7.94], [7.826, 9.424, 11.95], [0.9, 2.454, 9.906], [6.793, 7.977, 8.795], [0.389, 10.054, 5.405], [3.007, 0.001, 5.698], [4.428, 0.901, 11.87], [3.948, 2.685, 5.689], [3.396, 4.346, 9.06], [1.074, 7.456, 8.134], [0.328, 6.162, 5.368], [9.141, 1.09, 8.695], [9.542, 6.713, 6.246], [3.254, 0.882, 12.97], [3.537, 4.511, 7.462], [3.907, 1.462, 10.448], [5.566, 1.862, 12.474], [0.556, 2.825, 11.418], [3.166, 1.264, 7.853], [1.465, 8.93, 7.493], [2.304, 2.44, 14.826], [3.346, 7.83, 11.331], [2.218, 7.992, 5.169], [10.217, 0.129, 12.438], [6.933, 2.515, 11.949], [8.254, 5.712, 6.133], [1.463, 0.912, 9.772], [6.946, 0.243, 7.07], [2.732, 0.925, 14.494], [9.823, 8.811, 24.428], [2.819, 2.313, 22.859], [8.068, 4.717, 24.854], [8.072, 0.903, 23.339], [9.817, 2.316, 22.856], [4.57, 0.903, 23.342], [1.426, 3.74, 16.203], [9.568, 9.437, 20.103], [2.819, 7.561, 22.842], [1.071, 9.955, 24.86], [8.085, 6.628, 21.08], [8.074, 9.96, 24.86], [9.821, 5.034, 23.04], [6.322, 8.812, 24.432], [6.32, 10.288, 23.05], [1.072, 6.149, 23.322], [8.153, 1.271, 21.218], [4.891, 5.368, 13.433], [4.568, 9.959, 24.865], [4.611, 6.233, 21.207], [9.826, 7.562, 22.84], [2.821, 3.567, 24.44], [6.32, 3.57, 24.435], [8.069, 2.274, 24.811], [2.792, 2.328, 20.748], [9.819, 3.568, 24.438], [9.822, 10.288, 23.044], [9.704, 7.684, 16.38], [6.141, 7.518, 20.686], [0.85, 10.415, 19.378], [4.572, 2.272, 24.816], [4.341, 3.503, 20.288], [8.161, 5.189, 19.348], [1.071, 0.902, 23.338], [8.019, 0.128, 19.554], [9.738, 1.287, 18.937], [1.071, 7.513, 24.798], [10.036, 7.645, 20.76], [1.071, 4.711, 24.856], [9.823, 2.662, 20.693], [6.447, 1.404, 19.2], [0.899, 1.12, 21.169], [6.321, 5.035, 23.034], [8.074, 7.519, 24.793], [6.316, 2.314, 22.855], [2.823, 5.032, 23.042], [0.992, 5.103, 19.062], [8.072, 6.152, 23.32], [6.545, 4.029, 19.097], [4.572, 4.716, 24.856], [0.282, 2.076, 16.592], [2.82, 8.81, 24.43], [9.75, 3.938, 19.086], [0.596, 9.003, 15.658], [1.066, 2.268, 24.812], [2.319, 3.828, 17.985], [1.065, 6.298, 21.202], [5.304, 8.706, 14.293], [6.323, 7.565, 22.841], [6.52, 6.659, 18.894], [4.566, 1.158, 21.226], [1.442, 8.726, 20.289], [9.902, 6.519, 19.187], [7.965, 6.266, 14.964], [4.574, 7.518, 24.793], [2.707, 6.268, 19.062], [6.281, 2.732, 20.68], [2.821, 10.286, 23.046], [8.102, 2.094, 16.28], [4.347, 8.591, 20.297], [4.571, 6.151, 23.321], [2.877, 7.334, 20.716], [8.4, 5.525, 17.249], [4.667, 10.461, 19.079], [7.206, 3.954, 12.649], [9.301, 1.001, 16.783], [4.339, 5.359, 15.053], [8.195, 10.1, 17.594], [2.552, 8.265, 15.541], [10.482, 2.099, 13.404], [0.756, 9.845, 17.433], [2.565, 5.127, 15.119], [1.227, 3.638, 20.599], [4.267, 8.889, 15.638], [5.0, 4.065, 16.059], [0.53, 5.41, 17.041], [10.158, 4.243, 15.0], [4.575, 4.899, 18.392], [0.054, 6.825, 14.2], [1.407, 0.025, 14.555], [2.577, 0.995, 19.212], [7.329, 7.761, 16.883], [5.252, 9.107, 17.15], [9.518, 10.414, 15.351], [3.821, 0.22, 15.521], [8.118, 3.808, 21.004], [9.512, 5.836, 15.724], [6.74, 9.236, 19.955]]}, "structure_after_r2SCAN": {"cell_angstrom": [10.5, 10.5, 30.0], "elements": "O O Si O Si O Si O O O O Si O Si O O Si O O O O O O Si O O O O Si O O O Si Si Si O O Si O O Si O Si O O Si Si O O Si O Si Si O Si Si O O O O O O O O O O O Si O O Si Si Hf O O Hf O Hf Hf O O O O O O Hf O Hf O O O O O Hf Hf O Hf Hf O O Hf Hf O O Hf Hf Hf O O Hf O Hf O O O O O O Hf Hf O O O Hf O Hf O O O O O O O O O O O O Hf O O O Hf Hf O Pr O W W O O Pr O O O W O O O Pr O O O Pr O O O O W O", "tags": "11100011000100101010111111001111011110100100110001010000101110011011010122222211221222221121222212211121121121211122221212121121112111112112112111111111111111111111111111", "positions_angstrom": [[6.963, 2.619, 10.324], [3.117, 5.659, 9.931], [10.421, 6.466, 12.552], [10.055, 2.446, 8.931], [4.059, 4.326, 5.981], [10.076, 6.903, 7.773], [2.292, 6.753, 10.751], [8.198, 1.543, 12.386], [9.13, 8.247, 5.894], [6.52, 6.773, 7.736], [8.006, 0.011, 5.826], [4.35, 8.816, 10.521], [5.602, 4.932, 5.915], [1.937, 6.441, 5.673], [1.278, 7.465, 9.711], [5.473, 0.71, 6.564], [7.785, 5.271, 11.873], [7.048, 4.171, 7.968], [7.343, 6.808, 12.182], [9.766, 10.467, 7.679], [8.902, 0.365, 10.104], [5.501, 7.989, 9.781], [3.488, 9.631, 9.406], [2.993, 0.669, 9.341], [4.901, 3.921, 9.54], [9.765, 7.731, 11.787], [3.003, 5.303, 5.135], [2.064, 6.485, 7.298], [8.825, 0.154, 11.684], [9.397, 5.225, 12.212], [2.101, 3.4, 9.319], [4.735, 6.792, 15.967], [3.913, 1.186, 6.408], [8.201, 7.958, 11.404], [6.518, 3.952, 9.485], [4.972, 9.886, 11.566], [1.407, 6.179, 11.983], [9.46, 9.825, 6.189], [7.28, 5.116, 10.335], [7.665, 1.368, 8.021], [1.809, 9.397, 5.931], [8.063, 7.855, 9.785], [6.841, 5.403, 6.913], [6.835, 9.361, 7.94], [7.798, 9.423, 11.943], [0.902, 2.451, 9.898], [6.793, 7.977, 8.795], [0.389, 10.054, 5.405], [3.007, 0.001, 5.698], [4.451, 0.884, 11.872], [3.948, 2.685, 5.689], [3.397, 4.337, 9.057], [1.074, 7.456, 8.134], [0.328, 6.162, 5.368], [9.141, 1.09, 8.695], [9.542, 6.713, 6.246], [3.314, 0.827, 13.014], [3.537, 4.511, 7.462], [3.884, 1.457, 10.474], [5.604, 1.839, 12.466], [0.564, 2.813, 11.411], [3.166, 1.264, 7.853], [1.465, 8.93, 7.493], [2.28, 2.404, 14.81], [3.352, 7.83, 11.327], [2.218, 7.992, 5.169], [10.209, 0.036, 12.42], [6.962, 2.509, 11.941], [8.254, 5.712, 6.133], [1.46, 0.908, 9.764], [6.946, 0.243, 7.07], [2.717, 0.882, 14.503], [9.734, 8.75, 24.322], [2.73, 2.252, 22.753], [7.979, 4.656, 24.748], [7.983, 0.842, 23.233], [9.728, 2.254, 22.75], [4.481, 0.842, 23.236], [1.345, 3.696, 16.134], [9.479, 9.393, 20.051], [2.73, 7.5, 22.736], [0.982, 9.894, 24.754], [7.989, 6.558, 20.98], [7.985, 9.898, 24.754], [9.732, 4.973, 22.934], [6.233, 8.751, 24.326], [6.231, 10.227, 22.944], [0.984, 6.088, 23.216], [8.059, 1.204, 21.119], [4.829, 5.199, 13.37], [4.479, 9.898, 24.759], [4.518, 6.178, 21.104], [9.737, 7.5, 22.734], [2.732, 3.506, 24.334], [6.231, 3.509, 24.33], [7.98, 2.212, 24.706], [2.71, 2.236, 20.632], [9.73, 3.506, 24.332], [9.733, 10.227, 22.938], [9.599, 7.657, 16.296], [6.046, 7.455, 20.573], [0.753, 10.343, 19.275], [4.483, 2.21, 24.71], [4.242, 3.428, 20.172], [8.076, 5.123, 19.241], [0.982, 0.841, 23.232], [7.929, 0.052, 19.458], [9.649, 1.225, 18.844], [0.982, 7.452, 24.692], [9.947, 7.585, 20.656], [0.982, 4.65, 24.75], [9.735, 2.595, 20.591], [6.376, 1.343, 19.084], [0.822, 1.042, 21.066], [6.232, 4.974, 22.928], [7.985, 7.458, 24.688], [6.227, 2.253, 22.749], [2.734, 4.97, 22.936], [0.911, 5.049, 18.99], [7.983, 6.091, 23.214], [6.458, 3.973, 19.019], [4.483, 4.655, 24.75], [0.171, 2.049, 16.477], [2.732, 8.749, 24.324], [9.676, 3.88, 19.002], [0.479, 8.968, 15.531], [0.978, 2.207, 24.707], [2.235, 3.774, 17.911], [0.977, 6.23, 21.098], [5.051, 8.684, 14.15], [6.234, 7.503, 22.736], [6.415, 6.606, 18.782], [4.483, 1.09, 21.116], [1.333, 8.641, 20.157], [9.813, 6.467, 19.094], [7.899, 6.2, 14.88], [4.486, 7.457, 24.688], [2.626, 6.21, 18.967], [6.197, 2.659, 20.568], [2.732, 10.225, 22.94], [7.973, 1.994, 16.297], [4.25, 8.518, 20.14], [4.482, 6.089, 23.215], [2.79, 7.285, 20.608], [8.316, 5.475, 17.169], [4.604, 10.406, 18.948], [7.215, 3.952, 12.64], [9.224, 0.923, 16.71], [4.249, 5.276, 14.974], [8.129, 9.988, 17.513], [2.425, 8.23, 15.575], [10.518, 2.012, 13.38], [0.577, 9.826, 17.322], [2.468, 5.097, 15.028], [1.147, 3.557, 20.506], [4.157, 8.811, 15.596], [4.868, 4.011, 16.052], [0.443, 5.368, 16.967], [10.081, 4.208, 14.905], [4.48, 4.854, 18.318], [0.022, 6.802, 14.167], [1.363, 0.019, 14.512], [2.505, 0.884, 19.107], [7.263, 7.693, 16.805], [5.222, 9.033, 17.071], [9.415, 10.388, 15.232], [3.727, 0.163, 15.593], [8.038, 3.735, 20.907], [9.449, 5.793, 15.639], [6.635, 9.2, 19.912]]}, "notes_on_the_results": {"known_limit": "Where our DFT code holds a lanthanide's 4f shell in the core, it uses pslibrary's PAW files with an added f projector. That projector was set by agreement with VASP, so a repeat in VASP isn't wholly independent. "}, "run_times": ["melt and quench of 2 cells with the learned potential PET-MAD, 64 runs (170 atoms): 2,576 to 5,684 s each on 4 vCPUs (AMD EPYC, Intel Xeon).", "r²SCAN relaxation in our DFT code, 128 runs (170 atoms): 158 to 1,750 s each on 16 vCPUs (AMD EPYC, Intel Xeon).", "HSE06 single point in our DFT code, 4 runs (170 atoms): 580 to 999 s each on 16 vCPUs (AMD EPYC, Intel Xeon)."]}